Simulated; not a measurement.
{"material": "Cu(001) on AlN(10−10) (wurtzite structure)", "family": "metal films on covalent crystals", "design": {"metal": "Cu(001)", "substrate": "AlN(10-10)"}, "interface": "Cu(001) on AlN(10−10) (wurtzite structure)", "metal_structure": "fcc", "model": "A clean film on a clean face, at 0 K. It is strained to a common cell with at least six of its atoms to a layer, and never to a smaller one or a multiple of that, even where the two lattices match, so it usually meets the face at many different sites. The work of adhesion is the work to part them, or twice the metal's surface energy if that is less. The contact angle follows from it by the Young–Dupré equation.", "method": "r²SCAN+rVV10 with PAW at 450 eV, in the DFT code. The learned potential PET-MAD searched for the face's reconstruction and the film's placing, and DFT relaxed the lowest that it found, with the ceramic's lower half held and the film's outer layers rigid. There is no dipole correction. Each material's crystal and surface energy, and an insulator's band edges, were calculated once beforehand, and aren't among this design's timed runs.", "check_against_measurements": {"summary": "This method failed its check. The work of adhesion was compared with published wetting, mostly read at second hand. Nearly all is of liquid drops, whose works were divided by 0.78, the median ratio of the liquids' measured tensions to the calculated surface energies. On 27 pairs, changes were 0.65 J/m² off, where 0.45 was allowed and predicting none gives 0.61, and the values were 0.7 J/m² too high on average, perhaps because the measured faces were oxidised. Changes of metal on one crystal were 0.44 off, against 0.70, and changes of crystal 0.92, against 0.36. The angle was not scored, and the height and the barrier are unchecked. Only six of the listed crystals were compared, and no film of Sb, Bi or a compound.", "properties": {}}, "work_of_adhesion_J_per_m2": 2.22, "work_to_part_J_per_m2": 2.22, "work_to_part_before_sides_relax_J_per_m2": 2.68, "work_to_part_by_PET_MAD_J_per_m2": 1.77, "given_back_as_sides_relax_J_per_m2": {"film": 0.12, "ceramic": 0.34}, "contact_angle_degrees": 84, "metal_surface_energy_J_per_m2": 2.02, "ceramic_surface_energy_mean_of_both_faces_J_per_m2": 2.61, "first_layer_above_highest_ceramic_atom_angstrom": 2.06, "first_layer_to_nearest_ceramic_atom": {"Cu–Al": {"least_angstrom": 2.45, "mean_angstrom": 2.64, "film_atoms": 10, "film_atoms_near_the_least": 9, "near_means_within_angstrom": 0.35}, "Cu–N": {"least_angstrom": 2.0, "mean_angstrom": 2.67, "film_atoms": 10, "film_atoms_near_the_least": 4, "near_means_within_angstrom": 0.35}}, "in_the_top_angstrom_of_a_cell_of_the_bare_face": "2 N and 2 Al", "area_angstrom2": 61.7, "film_principal_strains": [-0.0125, -0.0141], "angle_as_laid_between_film_shortest_in_plane_bond_and_face_shortest_repeat_degrees": 0.0, "k_mesh": [5, 2, 1], "electron_barrier_with_HSE06_edges_eV": 3.09, "ceramic_HSE06_gap_on_its_mesh_eV": 5.63, "barrier_range_over_the_middle_atoms_eV": 0.45, "barrier_definition": "The bulk's HSE06 conduction edge, lined up on the electrostatic potential at the slab's middle atoms, less the slab's r²SCAN+rVV10 Fermi level. The range is the span of those atoms' line-ups. That span is between single sites of a thin, relaxed slab, and isn't the mean's error. In 173 test designs the innermost atoms alone moved the mean by at most about 0.25 eV.", "bulk_HSE06_and_r2SCAN_edges_seconds_on_16_CPUs": 20, "structure_relaxed_by_PET_MAD": {"cell_angstrom": [[0.0, 4.973, 0.0], [-12.412, 0.0, 0.0], [0.0, 0.0, 27.413]], "elements": ["Al", "Al", "Al", "Al", "N", "N", "N", "N", "Al", "Al", "Al", "Al", "N", "N", "N", "N", "Al", "Al", "Al", "Al", "N", "N", "N", "N", "Al", "Al", "Al", "Al", "N", "N", "N", "N", "Al", "Al", "Al", "Al", "N", "N", "N", "N", "Al", "Al", "Al", "Al", "N", "N", "N", "N", "Al", "Al", "Al", "Al", "N", "N", "N", "N", "Al", "Al", "Al", "Al", "N", "N", "N", "N", "Cu", "Cu", "Cu", "Cu", "Cu", "Cu", "Cu", "Cu", "Cu", "Cu", "Cu", "Cu", "Cu", "Cu", "Cu", "Cu", "Cu", "Cu", "Cu", "Cu", "Cu", "Cu", "Cu", "Cu", "Cu", "Cu", "Cu", "Cu", "Cu", "Cu", "Cu", "Cu", "Cu", "Cu", "Cu", "Cu", "Cu", "Cu", "Cu", "Cu"], "positions_angstrom": [[-9.308, 0.126, 5.695], [-6.206, 0.126, 5.695], [-3.103, 0.126, 5.695], [-12.412, 0.126, 5.695], [-9.309, 1.876, 5.5], [-6.206, 1.876, 5.5], [-3.103, 1.876, 5.5], [0.0, 1.876, 5.5], [-7.757, 2.459, 6.265], [-4.654, 2.459, 6.265], [-1.551, 2.459, 6.265], [-10.86, 2.459, 6.265], [-7.757, 4.358, 6.333], [-4.654, 4.358, 6.333], [-1.551, 4.358, 6.333], [-10.86, 4.358, 6.333], [-7.757, 0.015, 8.169], [-4.654, 0.015, 8.169], [-1.551, 0.015, 8.169], [-10.86, 0.015, 8.169], [-7.757, 1.901, 8.143], [-4.654, 1.901, 8.143], [-1.552, 1.901, 8.143], [-10.86, 1.901, 8.143], [-9.309, 2.483, 9.022], [-6.206, 2.483, 9.022], [-3.103, 2.483, 9.022], [0.0, 2.483, 9.022], [-9.309, 4.38, 9.022], [-6.206, 4.38, 9.022], [-3.103, 4.38, 9.022], [0.0, 4.38, 9.022], [-9.312, 4.972, 10.831], [-6.209, 4.974, 10.826], [-3.1, 4.974, 10.826], [0.003, 4.972, 10.831], [-9.314, 1.897, 10.828], [-6.21, 1.898, 10.828], [-3.098, 1.898, 10.828], [0.006, 1.897, 10.828], [-7.764, 2.494, 11.694], [-4.654, 2.496, 11.687], [-1.543, 2.494, 11.694], [-10.86, 2.492, 11.704], [-7.762, 4.386, 11.727], [-4.654, 4.386, 11.711], [-1.546, 4.386, 11.727], [-10.86, 4.385, 11.745], [-7.761, 4.966, 13.54], [-4.655, 4.967, 13.521], [-1.548, 4.966, 13.54], [-10.861, 4.964, 13.56], [-7.771, 1.879, 13.512], [-4.653, 1.879, 13.504], [-1.535, 1.879, 13.512], [-10.859, 1.878, 13.528], [-9.315, 2.511, 14.362], [-6.213, 2.516, 14.309], [-3.094, 2.517, 14.311], [-12.403, 2.511, 14.362], [-9.304, 4.36, 14.418], [-6.202, 4.359, 14.349], [-3.108, 4.359, 14.349], [-0.006, 4.36, 14.418], [-10.862, 4.243, 16.361], [-8.456, 4.222, 16.344], [-5.946, 4.206, 16.339], [-3.366, 4.208, 16.339], [-13.268, 4.222, 16.343], [-10.871, 6.734, 16.506], [-8.357, 6.7, 16.568], [-5.893, 6.672, 16.64], [-3.438, 6.673, 16.638], [-13.387, 6.7, 16.562], [-12.101, 5.435, 18.282], [-9.636, 5.434, 18.284], [-7.16, 5.403, 18.303], [-4.662, 5.386, 18.312], [-2.165, 5.404, 18.301], [-12.106, 2.985, 18.28], [-9.632, 2.986, 18.282], [-7.152, 2.998, 18.289], [-4.663, 2.997, 18.293], [-2.172, 2.998, 18.288], [-10.869, 4.199, 20.133], [-8.387, 4.199, 20.133], [-5.904, 4.199, 20.133], [-3.422, 4.199, 20.133], [-13.351, 4.199, 20.133], [-10.869, 6.685, 20.133], [-8.387, 6.685, 20.133], [-5.904, 6.685, 20.133], [-3.422, 6.685, 20.133], [-13.351, 6.685, 20.133], [-12.11, 5.442, 21.913], [-9.628, 5.442, 21.913], [-7.146, 5.442, 21.913], [-4.663, 5.442, 21.913], [-2.181, 5.442, 21.913], [-12.11, 2.956, 21.913], [-9.628, 2.956, 21.913], [-7.146, 2.956, 21.913], [-4.663, 2.956, 21.913], [-2.181, 2.956, 21.913]]}, "structure_relaxed_by_DFT": {"cell_angstrom": [[0.0, 4.973, 0.0], [-12.412, 0.0, 0.0], [0.0, 0.0, 27.413]], "elements": ["Al", "Al", "Al", "Al", "N", "N", "N", "N", "Al", "Al", "Al", "Al", "N", "N", "N", "N", "Al", "Al", "Al", "Al", "N", "N", "N", "N", "Al", "Al", "Al", "Al", "N", "N", "N", "N", "Al", "Al", "Al", "Al", "N", "N", "N", "N", "Al", "Al", "Al", "Al", "N", "N", "N", "N", "Al", "Al", "Al", "Al", "N", "N", "N", "N", "Al", "Al", "Al", "Al", "N", "N", "N", "N", "Cu", "Cu", "Cu", "Cu", "Cu", "Cu", "Cu", "Cu", "Cu", "Cu", "Cu", "Cu", "Cu", "Cu", "Cu", "Cu", "Cu", "Cu", "Cu", "Cu", "Cu", "Cu", "Cu", "Cu", "Cu", "Cu", "Cu", "Cu", "Cu", "Cu", "Cu", "Cu", "Cu", "Cu", "Cu", "Cu", "Cu", "Cu", "Cu", "Cu"], "positions_angstrom": [[-9.308, 0.126, 5.695], [-6.206, 0.126, 5.695], [-3.103, 0.126, 5.695], [-12.412, 0.126, 5.695], [-9.309, 1.876, 5.5], [-6.206, 1.876, 5.5], [-3.103, 1.876, 5.5], [0.0, 1.876, 5.5], [-7.757, 2.459, 6.265], [-4.654, 2.459, 6.265], [-1.551, 2.459, 6.265], [-10.86, 2.459, 6.265], [-7.757, 4.358, 6.333], [-4.654, 4.358, 6.333], [-1.551, 4.358, 6.333], [-10.86, 4.358, 6.333], [-7.757, 0.015, 8.169], [-4.654, 0.015, 8.169], [-1.551, 0.015, 8.169], [-10.86, 0.015, 8.169], [-7.757, 1.901, 8.143], [-4.654, 1.901, 8.143], [-1.552, 1.901, 8.143], [-10.86, 1.901, 8.143], [-9.309, 2.483, 9.022], [-6.206, 2.483, 9.022], [-3.103, 2.483, 9.022], [0.0, 2.483, 9.022], [-9.309, 4.38, 9.022], [-6.206, 4.38, 9.022], [-3.103, 4.38, 9.022], [0.0, 4.38, 9.022], [-9.312, 4.967, 10.831], [-6.209, 4.967, 10.827], [-3.1, 4.967, 10.827], [0.003, 4.967, 10.831], [-9.314, 1.891, 10.823], [-6.211, 1.892, 10.822], [-3.098, 1.892, 10.823], [0.005, 1.891, 10.823], [-7.764, 2.482, 11.701], [-4.654, 2.483, 11.693], [-1.545, 2.482, 11.702], [-10.861, 2.481, 11.708], [-7.763, 4.374, 11.716], [-4.654, 4.374, 11.7], [-1.546, 4.374, 11.717], [-10.86, 4.375, 11.734], [-7.76, 4.948, 13.535], [-4.654, 4.948, 13.519], [-1.549, 4.948, 13.536], [-10.86, 4.946, 13.554], [-7.772, 1.859, 13.496], [-4.654, 1.858, 13.483], [-1.537, 1.86, 13.496], [-10.861, 1.859, 13.507], [-9.318, 2.478, 14.377], [-6.213, 2.482, 14.322], [-3.096, 2.482, 14.323], [-12.402, 2.478, 14.379], [-9.305, 4.332, 14.393], [-6.201, 4.328, 14.325], [-3.108, 4.328, 14.326], [-0.004, 4.332, 14.396], [-10.871, 4.242, 16.367], [-8.491, 4.265, 16.312], [-5.974, 4.262, 16.309], [-3.349, 4.262, 16.308], [-13.248, 4.265, 16.312], [-10.869, 6.738, 16.526], [-8.364, 6.736, 16.577], [-5.894, 6.721, 16.635], [-3.433, 6.721, 16.634], [-13.374, 6.737, 16.575], [-12.102, 5.467, 18.274], [-9.636, 5.466, 18.274], [-7.161, 5.446, 18.278], [-4.663, 5.435, 18.283], [-2.166, 5.446, 18.278], [-12.107, 3.026, 18.274], [-9.632, 3.026, 18.274], [-7.154, 3.044, 18.27], [-4.663, 3.049, 18.272], [-2.173, 3.043, 18.27], [-10.869, 4.242, 20.099], [-8.387, 4.242, 20.099], [-5.904, 4.242, 20.099], [-3.422, 4.242, 20.099], [-13.352, 4.242, 20.099], [-10.869, 6.728, 20.099], [-8.387, 6.728, 20.099], [-5.904, 6.728, 20.099], [-3.422, 6.728, 20.099], [-13.352, 6.728, 20.099], [-12.11, 5.485, 21.879], [-9.628, 5.485, 21.879], [-7.146, 5.485, 21.879], [-4.663, 5.485, 21.879], [-2.181, 5.485, 21.879], [-12.11, 2.999, 21.879], [-9.628, 2.999, 21.879], [-7.146, 2.999, 21.879], [-4.663, 2.999, 21.879], [-2.181, 2.999, 21.879]]}, "run_times": ["search of a film's placings with PET-MAD (104 atoms): 64 s on 16 vCPUs (AMD EPYC).", "r²SCAN+rVV10 relaxation of a slab, 5 runs (40 to 104 atoms): 33 to 220 s each on 16 vCPUs (AMD EPYC, Intel Xeon).", "r²SCAN+rVV10 levels of a slab (104 atoms): 126 s on 16 vCPUs (Intel Xeon)."]}